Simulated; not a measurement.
{"formula": "C16H12ClNOS", "space_group": "P-1", "property": "spin–orbit splittings at the band edges", "method": {"name": "r²SCAN with spin–orbit coupling", "program": "dft", "known_error": "In our tests on 11 semiconductors with no atom heavier than tellurium, r²SCAN's split-off energies were typically 5% under the measured ones (in Carrier and Wei, arXiv:cond-mat/0403409), while its gaps are usually too narrow, and its spin splittings have had only one test against measurement (Sakano et al., arXiv:1205.3005)."}, "notes": ["The bands, and so the gap, were made self-consistent with spin–orbit coupling, with no atom moved.", "The crystal has an inversion, which with time reversal keeps every level twofold, so no band's spins are split.", "Coordinates of k are in the reciprocal axes of the conventional cell.", "The remaining notes are on the crystal's structure and ground state.", "In a crystal of molecules, the gap in r²SCAN+rVV10 was typically 35 to 45% narrower than by G₀W₀ in our tests."], "structure": {"cell": {"a": 8.363, "b": 8.32, "c": 9.99, "alpha": 102.09, "beta": 95.08, "gamma": 90.2}, "sites": [["C", "2i", 0.0471, 0.1875, 0.4317], ["C", "2i", 0.0434, 0.6439, 0.3152], ["C", "2i", 0.1012, 0.2728, 0.677], ["C", "2i", 0.0969, 0.7299, 0.5614], ["C", "2i", 0.146, 0.1889, 0.5513], ["C", "2i", 0.142, 0.6445, 0.4354], ["C", "2i", 0.2019, 0.9866, 0.9154], ["C", "2i", 0.193, 0.1313, 0.0132], ["C", "2i", 0.2129, 0.5666, 0.1194], ["C", "2i", 0.2935, 0.8587, 0.947], ["C", "2i", 0.2794, 0.1493, 0.1409], ["C", "2i", 0.3669, 0.6372, 0.1932], ["C", "2i", 0.3777, 0.8706, 0.076], ["C", "2i", 0.3696, 0.0192, 0.1706], ["C", "2i", 0.4232, 0.6182, 0.319], ["C", "2i", 0.4664, 0.7252, 0.1104], ["H", "2i", 0.0212, 0.4804, 0.8826], ["H", "2i", 0.0822, 0.1219, 0.3336], ["H", "2i", 0.1377, 0.9743, 0.8146], ["H", "2i", 0.1209, 0.2318, -0.0094], ["H", "2i", 0.177, 0.2755, 0.7713], ["H", "2i", 0.1761, 0.7296, 0.6532], ["H", "2i", 0.2575, 0.1229, 0.5466], ["H", "2i", 0.3011, 0.7448, 0.8719], ["H", "2i", 0.2765, 0.2622, 0.2179], ["H", "2i", 0.4194, 0.2352, 0.8305], ["H", "2i", 0.4915, 0.6418, 0.0152], ["H", "2i", 0.4544, 0.3423, 0.6421], ["O", "2i", 0.207, 0.5146, 0.9932], ["N", "2i", 0.0791, 0.5561, 0.1852], ["S", "2i", 0.3206, 0.5309, 0.4328], ["Cl", "2i", 0.4776, 0.0479, 0.332]], "relaxed_in": "r²SCAN+rVV10", "starting_structure": "a measured one from the Crystallography Open Database"}, "values": {"r²SCAN_gap_without_the_coupling_eV": 2.96, "r²SCAN_gap_with_the_coupling_eV": 2.96, "valence_top_at": "zone-boundary point k = (0.5, 0, 0)", "conduction_bottom_at": "near k = (0.42, −0.33, 0.08)", "valence_spin_splitting_meV": 0, "valence_spin_splitting_coefficient_α_eV_Å": 0, "conduction_spin_splitting_meV": 0, "conduction_spin_splitting_coefficient_α_eV_Å": 0}, "ground_state": {"method": "r²SCAN+rVV10", "program": "dft", "energy_above_hull_meV_per_atom": 241, "magnetic_order": "none"}, "notes_on_the_results": {"notes": ["Without the coupling, neither edge is a threefold level that lies clear of the other bands, so no split-off energy is given.", "The remaining notes are on the crystal's structure and ground state.", "Its volume ends 7% smaller than in the measured structure from which it began. The calculation leaves out thermal and zero-point expansion."]}, "run_times": {"this_property": ["r²SCAN single point, 2 runs (64 atoms): 13 s (18 k-points) and 13 s (72 k-points) on 16 vCPUs.", "r²SCAN single point with band energies, 2 runs (64 atoms, 18 k-points): 18 s (bands at 96 k-points) and 21 s (bands at 33 k-points) on 16 vCPUs.", "r²SCAN+SOC single point with band energies (64 atoms, 18 k-points, with a search for the band edges over many further k-points): 18 s on 16 vCPUs (AMD EPYC).", "Together these used 22 vCPU-minutes."]}}